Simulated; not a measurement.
{"formula": "RbNa2MnI6", "space_group": "P1", "property": "orbital make-up of the electronic states", "method": {"name": "r²SCAN+U+rVV10 (U = 1.7 eV on Mn), with Löwdin's projections of the states", "program": "our DFT code", "known_error": "In our tests on eleven compounds of Cr to Ni, VASP's U, which acts on other orbitals than our DFT code's, gave the d states 1 to 9 points more of the valence edge, in one made the lowest empty state another band's, and moved the d states' centre up by up to 0.4 eV and the anion's p down by up to 0.6 in the five where those were compared, while another choice of orbitals often changes a share by 10 to 60% of itself."}, "notes": ["Our DFT code projects the states on free atoms' orbitals, made orthogonal by Löwdin's method, and our own script averages over energy, so counts and shares are approximate.", "A shell's centre is the mean energy of the middle 80% of its filled states, over all its element's atoms, and its marks are the means around their 10% and 90% points. Its count includes its share of the bonds, so a formally empty shell has one too.", "Energies are from the Fermi level, and states are counted down to −12 eV, or −17 for Rb 4p and I 5p. A shell may have gaps between its marks, so its centre is a mean and needn't be a level. Weight in a distant band can pull a mark far out, and the centre too.", "The U lowers the filled states of the shell that it acts on and raises the empty ones, so these figures depend on its size.", "Densities of states are of both spins, and are converged to about 5%, except beside narrow peaks and in dips. Those at the Fermi level are averaged over about 0.1 eV, so beside a steep edge they take in its tail.", "The empty d shell of Rb isn't projected on, though those of Ca, Sr and Ba are. So the other atoms' figures take in part of that weight, and can read up to about a fifth higher than they would beside one of those three.", "The rest of the states lies in shells that aren't named, such as most elements' outer s, or in no orbital, as between the atoms. Most metals' empty p shells aren't projected on, so their neighbours' counts and shares take in part of that weight.", "These states are calculated without spin–orbit coupling, which would split I 5p and Rb 4p.", "The remaining notes are on the crystal's structure and ground state.", "r²SCAN+U+rVV10 can choose the wrong magnetic order, or give one to a crystal that really has none."], "caution": "The crystal's structure or ground state is in some doubt; see the notes after the results.", "structure": {"cell": {"a": 7.523, "b": 7.757, "c": 7.79, "alpha": 68.86, "beta": 68.56, "gamma": 74.14}, "sites": [["Rb", "1a", 0, 0, 0], ["Na", "1a", 0.2367, 0.1904, 0.3341], ["Na", "1a", 0.6201, 0.6582, 0.9399], ["Mn", "1a", 0.1597, 0.6098, 0.621], ["I", "1a", 0.0242, 0.5047, 0.024], ["I", "1a", 0.3986, 0.8161, 0.6248], ["I", "1a", 0.4656, 0.4319, 0.3871], ["I", "1a", 0.4963, 0.05, 0.9951], ["I", "1a", 0.9095, 0.4147, 0.6179], ["I", "1a", 0.915, 0.9369, 0.5053]], "relaxed_in": "r²SCAN+U+rVV10 (U = 1.7 eV on Mn)", "starting_structure": "a calculated one from the Alexandria database"}, "values": {"filled_shells": {"Rb 4p": {"electrons_per_atom": 6.0, "centre_eV": -10.11, "lower_mark_eV": -10.2, "upper_mark_eV": -10.0}, "Mn 3d": {"electrons_per_atom": 5.3, "centre_eV": -4.15, "lower_mark_eV": -4.4, "upper_mark_eV": -2.0}, "I 5p": {"electrons_per_atom": 5.5, "centre_eV": -1.45, "lower_mark_eV": -3.0, "upper_mark_eV": -0.4}}, "states_at_the_fermi_level_per_eV_per_atom": 0.052, "mean_states_per_eV_per_atom_in_ranges_from_the_fermi_level": {"−1.5 to 0 eV": 1.26, "−0.3 to 0 eV": 0.7, "0 to 0.3 eV": 0.094, "0 to 1.5 eV": 0.067}, "shares_at_the_fermi_level_percent": {"I 5p": 95, "Mn 3d": 4, "the rest": 2}, "states_at_the_fermi_level_per_eV_per_atom_of_its_element": {"Mn 3d": 0.02, "I 5p": 0.082}}, "ground_state": {"method": "r²SCAN+U+rVV10", "program": "our DFT code", "energy_above_hull_meV_per_atom": 112, "magnetic_order": "ferromagnetic", "kind_of_order_is_decided_in_this_method": false}, "notes_on_the_results": {"notes": ["Within 1.5 eV of the Fermi level the density of states, per eV and atom and averaged over about 0.1 eV, is highest (1.69) at −0.55 eV. It stays above half of that from −2.78 to −0.18 eV, which reaches beyond those 1.5 eV. Within 1.5 eV of the Fermi level it is lowest (0.000) at the upper end of that range.", "The remaining notes are on the crystal's structure and ground state.", "The magnetic order is undecided, since the lowest states are too close to rank with confidence.", "The gap depends on the order: in r²SCAN+U+rVV10 and on the same k-points, another state, with opposed spins and no net moment, has a gap of 0.24 eV.", "The electrons with a U may settle in several states, and this is the lowest that a search found in this cell.", "The crystal comes out as a metal with its U, which suits insulators: a U favours moments, and an order of charges or orbitals that would open a gap can be missed.", "Spin–orbit coupling takes the ground state's density of states at the Fermi level from 0.05 to 0.12 per eV per atom."]}, "run_times": {"this_property": ["Our DFT code, r²SCAN+U+rVV10 single point with density of states (10 atoms, 5×5×5 k-mesh, 900-point k-mesh for the density of states, spin-polarised): 10 min on 16 vCPUs (Intel Xeon)."]}}